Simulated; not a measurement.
{"formula": "La3Co2Ga3", "space_group": "C2/m", "property": "magnetic ground state among collinear orders", "method": {"name": "r²SCAN", "program": "dft", "known_error": "On metals of V to Ni other than oxides and halides in our tests, it told rightly whether a magnet has a net moment or is an antiferromagnet in 82 of 96, made strong magnets' net moments 14% too large on average, and gave moments to 13 of 22 that have no magnetic order. Its competing phases and elements may have used any of our builds. Put on one zero, their energies agreed within 0.13 meV per atom in nine of ten, but about one magnetic run in fifty ended in another state."}, "notes": ["r²SCAN puts the magnetic metals Cr, Fe and Co too low in energy beside many of their compounds, so one that has been made can seem unstable, most of all where that element is among its competing phases."], "values": {"magnetic_order": "none", "kind_of_order_is_decided_in_this_method": true, "net_moment_μB_per_formula_unit": 0.0}, "structure": {"cell": {"a": 16.261, "b": 4.374, "c": 4.996, "beta": 100.14}, "sites": [["La", "2a", 0, 0, 0], ["La", "4i", 0.1623, 0, 0.5678], ["Co", "4i", 0.2098, 0, 0.0677], ["Ga", "2d", 0, 0.5, 0.5], ["Ga", "4i", 0.3521, 0, 0.9514]], "relaxed_in": "r²SCAN", "starting_structure": "a calculated one from the Open Quantum Materials Database"}, "ground_state": {"method": "r²SCAN", "program": "dft", "energy_above_hull_meV_per_atom": 60}, "notes_on_the_results": {"notes": ["No lower state came from starting with parallel or opposed spins."]}}